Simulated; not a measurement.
{"formula": "Al4SiC4", "space_group": "P6_3mc", "property": "point defect", "of": {"defect": "C on Si's site"}, "method": {"name": "r²SCAN supercell at one k-point, searched from several starting structures in PBEsol, corrected for its size, and set against HSE06's band edges", "program": "VASP 6.6.1, with our DFT code for the band edges and the permittivity, and pydefect 0.10.1 for the correction", "known_error": "This sort of defect wasn't checked systematically, but donors' levels deeper than 0.1 eV were 0.4 eV from measured ones on average, and anion vacancies' 0.6 eV, and localised holes were up to 0.8 eV too deep; formation energies were 0.5 eV off for Schottky and Frenkel pairs, nearly all in halides, and a like calculation of neutral oxygen vacancies was 0.8 eV off."}, "notes": ["Charges from +2 to −2 were calculated, in a supercell of 126 atoms whose images lie 8.7 Å apart. There, at one mean-value k-point, away from Γ, VASP relaxed 18 defect structures with PBEsol, and then, with r²SCAN, the best at each charge that the defect held. A relaxation stops, often at its first step in the second functional, once it is predicted to gain under 4 meV more in the first or 8 meV in the second, and that gain is counted. One that runs out of steps may have up to 50 meV left. The size correction (after Kumagai and Oba) uses a static permittivity of 13.6 to 16.2 by axis.", "Aligned by the mean electrostatic potential, HSE06's valence-band top lies 0.50 eV below r²SCAN's, and its conduction-band bottom 0.03 eV below r²SCAN's, whose gap is 1.47 eV with the supercell's settings. Unless it is said below, a deep level stays put while those edges move, so its depth changes by that edge's shift.", "An electron that might trap itself beside it wasn't sought. Only the nearest neighbours are listed, so longer bonds may be left out.", "The remaining notes are on the crystal's structure and ground state.", "The gap in r²SCAN is typically 20 to 30% too narrow, by our tests."], "caution": "Some of these results are doubtful; see the notes after them.", "structure": {"cell": {"a": 3.276, "c": 21.689}, "sites": [["Al", "2a", 0, 0, 0], ["Al", "2b", "1/3", "2/3", 0.0849], ["Al", "2b", "1/3", "2/3", 0.3035], ["Al", "2b", "1/3", "2/3", 0.8956], ["Si", "2a", 0, 0, 0.1858], ["C", "2a", 0, 0, 0.1], ["C", "2a", 0, 0, 0.3488], ["C", "2b", "1/3", "2/3", 0.2132], ["C", "2b", "1/3", "2/3", 0.9836]], "relaxed_in": "r²SCAN", "starting_structure": "a measured one from the Crystallography Open Database"}, "values": {"host_band_gap_eV": 1.94, "stable_charges": [1, 0], "transition_levels": [{"charges": "+1/0", "above_valence_band_eV": 0.42, "below_conduction_band_eV": 1.51, "kind": "hole localised at the defect"}], "formation_energy_with_fermi_level_at_valence_band_top_eV": {"+1": 3.94, "0": 4.36, "-1": 6.44}, "formation_energy_with_fermi_level_in_mid_gap_eV": 4.36, "growth_for_these_energies": {"favours_the_defect": "most", "chemical_potentials_from_elements_at_0_K_eV": {"C": 0.0, "Si": -0.6}, "in_equilibrium_with": ["the phases into which the crystal would decompose, in its place", "elemental C", "solid SiC from the Materials Project"]}, "opposite_growth": {"chemical_potentials_from_elements_at_0_K_eV": {"C": -0.51, "Si": -0.09}, "in_equilibrium_with": ["the phases into which the crystal would decompose, in its place", "elemental Al", "solid Al₄C₃ from the Materials Project", "solid SiC from the Materials Project"], "adds_to_formation_energy_eV": 1.03}, "unpaired_electrons": {"+1": 1, "0": 0}, "capture_of_a_carrier": {"charge_before": 1, "captures": "electron", "zero_phonon_line_eV": 1.51, "relaxation_energy_eV": 0.76, "mean_phonon_energy_meV": 57, "huang_rhys_factor": 13.4, "classical_barrier_to_nonradiative_capture_eV": 0.19, "emission_peak_if_radiative_eV": 0.75, "emission_width_at_300_K_eV": 0.55}}, "ground_state": {"method": "r²SCAN", "program": "our DFT code", "energy_above_hull_meV_per_atom": 51, "magnetic_order": "none"}, "notes_on_the_results": {"notes": ["At the level (+1/0) the hole is localised on a single C (one with 2 Al and 2 Si neighbours). Its energy is taken from the orbital that it empties, in the distorted cell with that orbital filled, since r²SCAN would spread it out, and moves with the valence-band top from r²SCAN to HSE06. No negative state was found to be stable in the gap (though the crossing (0/−1) lies only 0.14 eV inside the conduction band).", "At a charge of 0, it has 3 C at 1.43 to 1.59 Å, where Si had 4 C at 1.86 to 1.98 Å (of which 1 C is now 2.94 Å away), and lies 0.6 Å off the site, and one Al atom has moved 0.8 Å towards the defect's site. At a charge of +1 the defect has the localised hole. 57% of its orbital is on one C. The C's 2 bonds to Si, of 1.89 Å, hardly change, and its 2 bonds to Al, of 1.91 to 2.12 Å, lengthen by between 0.02 and 0.68 Å. The C moves 0.25 Å relative to those neighbours.", "These energies put the crystal 51 meV per atom above its competing phases of other formulas, so it is taken as level with them, which narrows the chemical potentials' range or fixes them.", "At a charge of +1 the defect can capture an electron from the conduction-band bottom, which frees 1.51 eV. The atoms then move, by 3.6 amu^½ Å in mass-weighted distance, and give 0.76 eV to phonons, so the emission peaks at 0.75 eV. Of that relaxation, 0.07 eV is the correction for the cell's size, mostly for the ions' polarisation beyond it. The motion and its forces are only those within the cell. By the forces that set off that motion, the phonons' mean energy is 57 meV, and so the Huang–Rhys factor is 13. That makes the band 0.49 eV wide at half its height in the cold, and 0.55 eV at 300 K. The two states' parabolas cross 0.19 eV up, which is the classical barrier to capture without light. Any error in HSE06's gap passes into these energies. Stiff modes rule the phonons' mean energy, so the Huang–Rhys factor is a lower bound. In our tests in GaN, this method's emission peaks were 0.15 to 0.9 eV too low.", "With the Fermi level at the valence-band top, the formation energy is 5.14 eV at a charge of +2. By these runs that charge is never stable, and in a larger cell the defect may not keep it.", "No growth is in equilibrium with so unstable a crystal. Its own atoms' chemical potentials are on average 0.05 eV higher than those that are used, and one element's may be many times that, which would shift the formation energies, but not the levels.", "The remaining notes are on the crystal's structure and ground state.", "Learned potentials relaxed some other structures of this formula and put them higher, and DFT didn't calculate them, so one may still be lower."]}, "run_times": {"this_property": ["Our DFT code, r²SCAN single point (18 atoms, 98 k-points): 9 s on 4 vCPUs (Intel Xeon).", "Our DFT code, HSE06 single point (18 atoms, 128 k-points): 42 s on 16 vCPUs (AMD EPYC).", "Our DFT code, r²SCAN single point with band energies (18 atoms, 162 k-points, bands at 4 k-points): 12 s on 4 vCPUs (AMD EPYC).", "Our DFT code, r²SCAN DFPT Γ-point phonons, permittivity and Born charges with their ground state (18 atoms, 128 k-points, further k-points of its own for the field's response): 30 s on 16 vCPUs (AMD EPYC).", "pydefect, finite-size charge corrections, 22 runs: 2 to 13 s each on 4 vCPUs (AMD EPYC), summing to 83 s.", "Its runs, timed or not, include those on the perfect crystal, and any on an element, but not those behind its hull of competing phases."]}}